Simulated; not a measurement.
{"material": "amorphous Hf₀.₆Zn₀.₄O₀.₉₇N₀.₄₂ on Si", "family": "amorphous insulators on silicon, germanium and other cubic channels", "design": {"channel": "Si", "host": "Hf", "guest": "Zn", "share": 0.4, "nitrogen": 0.3}, "what": "one cell of amorphous Hf₀.₆Zn₀.₄O₀.₉₇N₀.₄₂", "formula": "Hf29Zn19N20O47", "method": "Quenched from the melt with the learned potential PET-MAD, which also gave the vibrations, and relaxed with its cell in r²SCAN (our DFT code). The gap with vibrations is from one snapshot, so its difference from the gap at rest is noisy. A gap is at Γ. It passes over one filled level for every 20 anions, and up to as many empty ones that are spread over fewer than ten atoms. The optical permittivity is from r²SCAN in VASP.", "check_against_measurements": {"summary": "This method failed its check, against internal photoemission from one group on 12 channels and photoemission from seven groups on silicon. Between channels, a change in the insulator's conduction edge over the channel's valence edge was 0.68 eV off (root mean square), where 0.5 was allowed and predicting no change gives 0.70. A change of insulator was 0.69 eV off for electrons, against 0.64, and 0.87 for holes, against 0.92. Without silica, both were about twice as far off as predicting no change. Against internal photoemission, the conduction edges of insulators other than silica lay 0.5 eV too low on silicon, on average, and 0.5 eV too high on germanium. Barriers for holes were 0.7 eV too high on average, and Al₂O₃'s and HfO₂'s on silicon 0.9 to 2.3 eV too high. Nine of the alloy channels weren't compared, SiGe among them. The channel's gap, which the barrier for electrons subtracts, is unchecked, as are the density, the permittivity and the bonds.", "properties": {}}, "caveats": ["By our own rule, a cell is partly crystallised if its cations' strongest Bragg peak is over half a perfect crystal's. Glassy ones have 0.15 to 0.4 of it, and some lie between.", "The hybrid's gaps of these glasses can miss those of real films by about 2 eV either way. Silica's is 9.9 eV against a measured 8.9 (Afanas'ev and Stesmans, 2000)."], "quench_ps": 15.0, "partly_crystallised": false, "density_g_cm3": 8.134, "optical_permittivity_zz": 4.681, "gap_ev": {"r2scan": 2.761, "hse06": 3.67, "dielectric_dependent_pbe0": 4.106, "dielectric_dependent_pbe0_with_vibrations": 3.975}, "cations": {"Hf": {"anions_around": 5.897, "median_bond_angstrom": 2.116}, "Zn": {"anions_around": 3.684, "median_bond_angstrom": 1.989}}, "largest_force_left_ev_angstrom": 0.049, "structure_from_learned_potential": {"lattice_angstrom": [[11.505, 0.0, 0.0], [0.0, 11.505, 0.0], [0.0, 0.0, 11.505]], "sites_fractional": [["N", 0.9802, 0.8755, 0.0156], ["Hf", 0.5792, 0.0026, 0.582], ["N", 0.4347, 0.0186, 0.949], ["N", 0.6047, 0.1579, 0.7014], ["Hf", 0.078, 0.5034, 0.7004], ["O", 0.2464, 0.8748, 0.923], ["Zn", 0.5552, 0.9815, 0.2475], ["Zn", 0.3703, 0.5828, 0.8742], ["Hf", 0.8117, 0.4365, 0.0815], ["O", 0.1146, 0.6644, 0.6361], ["O", 0.3888, 0.308, 0.7473], ["Hf", 0.8026, 0.5022, 0.736], ["O", 0.2767, 0.1075, 0.5854], ["Zn", 0.5356, 0.0744, 0.8256], ["O", 0.9825, 0.3894, 0.3698], ["Zn", 0.2809, 0.5973, 0.1992], ["Hf", 0.9614, 0.8186, 0.3486], ["Hf", 0.2715, 0.3238, 0.8769], ["N", 0.528, 0.4269, 0.6211], ["Zn", 0.3987, 0.3951, 0.3124], ["N", 0.2511, 0.8026, 0.4356], ["N", 0.3208, 0.8182, 0.7029], ["O", 0.8937, 0.8358, 0.7526], ["O", 0.1697, 0.457, 0.5535], ["O", 0.8175, 0.7798, 0.4914], ["Zn", 0.4242, 0.7489, 0.5733], ["O", 0.6465, 0.4835, 0.8426], ["N", 0.3367, 0.3138, 0.4488], ["Zn", 0.8791, 0.6032, 0.4809], ["N", 0.7641, 0.9896, 0.6218], ["O", 0.306, 0.7761, 0.1584], ["Hf", 0.0461, 0.1094, 0.3623], ["N", 0.0183, 0.6587, 0.401], ["O", 0.7869, 0.5354, 0.3422], ["O", 0.873, 0.2976, 0.9969], ["O", 0.1364, 0.6249, 0.1136], ["O", 0.0918, 0.8392, 0.2358], ["Hf", 0.6055, 0.5322, 0.2747], ["Zn", 0.1783, 0.7495, 0.7725], ["N", 0.9501, 0.131, 0.2032], ["Zn", 0.5433, 0.3114, 0.5006], ["Hf", 0.185, 0.6419, 0.4757], ["Hf", 0.1391, 0.8008, 0.0523], ["N", 0.9447, 0.1565, 0.7367], ["Hf", 0.2607, 0.9009, 0.2767], ["Hf", 0.3645, 0.1255, 0.4326], ["Zn", 0.7905, 0.1275, 0.175], ["O", 0.4584, 0.2905, 0.179], ["O", 0.2008, 0.0361, 0.3831], ["O", 0.5917, 0.8074, 0.5602], ["N", 0.9544, 0.4613, 0.831], ["Hf", 0.4895, 0.1679, 0.0558], ["O", 0.3159, 0.2127, 0.0106], ["O", 0.7518, 0.336, 0.7156], ["Hf", 0.2515, 0.9221, 0.5725], ["Hf", 0.3479, 0.4299, 0.6133], ["O", 0.2628, 0.5039, 0.7686], ["O", 0.1205, 0.374, 0.9756], ["O", 0.737, 0.6079, 0.6028], ["O", 0.8764, 0.5948, 0.0118], ["Hf", 0.6656, 0.7956, 0.3815], ["Hf", 0.8101, 0.365, 0.3773], ["O", 0.7632, 0.6697, 0.8051], ["Hf", 0.1554, 0.3587, 0.4058], ["Hf", 0.4181, 0.8563, 0.8521], ["N", 0.5727, 0.8112, 0.2225], ["N", 0.4754, 0.7015, 0.935], ["N", 0.959, 0.9777, 0.4242], ["O", 0.9826, 0.4464, 0.1429], ["Zn", 0.0011, 0.0155, 0.0919], ["O", 0.5802, 0.6435, 0.4061], ["Zn", 0.4831, 0.441, 0.0821], ["O", 0.0675, 0.1596, 0.9903], ["Hf", 0.044, 0.5393, 0.9855], ["Hf", 0.751, 0.7884, 0.6523], ["N", 0.6152, 0.3768, 0.3626], ["Zn", 0.806, 0.0222, 0.454], ["Zn", 0.6022, 0.241, 0.2668], ["O", 0.5485, 0.9163, 0.7488], ["O", 0.2178, 0.1392, 0.8157], ["Hf", 0.6454, 0.6305, 0.9432], ["O", 0.101, 0.9766, 0.6505], ["Hf", 0.9013, 0.763, 0.9119], ["Hf", 0.5726, 0.3266, 0.7699], ["O", 0.0833, 0.2174, 0.4983], ["Hf", 0.126, 0.1526, 0.6644], ["N", 0.0771, 0.6882, 0.8934], ["Hf", 0.7841, 0.1733, 0.6518], ["O", 0.5635, 0.2615, 0.9385], ["O", 0.8104, 0.8061, 0.2676], ["N", 0.6309, 0.1094, 0.1642], ["O", 0.6508, 0.9695, 0.4066], ["Hf", 0.0401, 0.2699, 0.1264], ["O", 0.3945, 0.0266, 0.2799], ["O", 0.1505, 0.2551, 0.2576], ["Zn", 0.4655, 0.7428, 0.1153], ["O", 0.1942, 0.9857, 0.1171], ["O", 0.9286, 0.4944, 0.6062], ["O", 0.359, 0.5937, 0.5461], ["N", 0.4332, 0.5357, 0.2209], ["Zn", 0.0239, 0.5486, 0.2752], ["O", 0.7319, 0.7829, 0.9828], ["N", 0.651, 0.5217, 0.0912], ["Hf", 0.2497, 0.055, 0.9649], ["O", 0.4172, 0.9627, 0.5171], ["O", 0.5322, 0.149, 0.472], ["Hf", 0.9866, 0.279, 0.8627], ["O", 0.1264, 0.3233, 0.7447], ["O", 0.8021, 0.2174, 0.4835], ["O", 0.1992, 0.5177, 0.3337], ["Zn", 0.5889, 0.5551, 0.5442], ["O", 0.7921, 0.3215, 0.213], ["Zn", 0.9346, 0.9832, 0.6913], ["Zn", 0.7146, 0.823, 0.134], ["O", 0.3753, 0.44, 0.9587]]}, "structure_after_r2scan": {"lattice_angstrom": [[11.343, -0.043, -0.32], [-0.043, 11.607, 0.205], [-0.32, 0.205, 11.566]], "sites_fractional": [["N", 0.9757, 0.8791, 0.0062], ["Hf", 0.574, 0.9976, 0.5913], ["N", 0.4365, 0.0213, 0.9568], ["N", 0.6081, 0.1549, 0.7125], ["Hf", 0.0673, 0.4866, 0.6772], ["O", 0.2454, 0.8797, 0.9263], ["Zn", 0.551, 0.9843, 0.2495], ["Zn", 0.3618, 0.5825, 0.8702], ["Hf", 0.8116, 0.4293, 0.0888], ["O", 0.1042, 0.6516, 0.6309], ["O", 0.3957, 0.3143, 0.7532], ["Hf", 0.7936, 0.4979, 0.7325], ["O", 0.2779, 0.1063, 0.5847], ["Zn", 0.5316, 0.0736, 0.8326], ["O", 0.9899, 0.3935, 0.3641], ["Zn", 0.276, 0.5984, 0.2015], ["Hf", 0.9649, 0.8229, 0.3468], ["Hf", 0.2666, 0.3243, 0.8736], ["N", 0.5484, 0.4243, 0.6269], ["Zn", 0.4139, 0.3941, 0.3093], ["N", 0.2304, 0.808, 0.436], ["N", 0.3091, 0.8144, 0.7072], ["O", 0.9042, 0.8269, 0.7486], ["O", 0.179, 0.4499, 0.5488], ["O", 0.8218, 0.7851, 0.4868], ["Zn", 0.4249, 0.7518, 0.6008], ["O", 0.6572, 0.476, 0.8478], ["N", 0.3488, 0.317, 0.4502], ["Zn", 0.8778, 0.6085, 0.4764], ["N", 0.7616, 0.986, 0.6268], ["O", 0.301, 0.7791, 0.1667], ["Hf", 0.0454, 0.1157, 0.3579], ["N", 0.0155, 0.6566, 0.3956], ["O", 0.7915, 0.5409, 0.3345], ["O", 0.8759, 0.304, 0.9973], ["O", 0.1229, 0.6273, 0.1203], ["O", 0.0835, 0.8466, 0.2291], ["Hf", 0.6133, 0.5348, 0.2737], ["Zn", 0.1636, 0.7415, 0.7674], ["N", 0.9591, 0.1339, 0.1898], ["Zn", 0.5466, 0.3097, 0.505], ["Hf", 0.1837, 0.6432, 0.4746], ["Hf", 0.1369, 0.8018, 0.0508], ["N", 0.9491, 0.1472, 0.7358], ["Hf", 0.2563, 0.9059, 0.2745], ["Hf", 0.3642, 0.1258, 0.4338], ["Zn", 0.7957, 0.1297, 0.1791], ["O", 0.4639, 0.2957, 0.1787], ["O", 0.1988, 0.0375, 0.381], ["O", 0.5899, 0.8017, 0.5751], ["N", 0.9574, 0.4765, 0.8153], ["Hf", 0.4915, 0.1715, 0.0613], ["O", 0.3142, 0.2136, 0.0128], ["O", 0.7812, 0.3178, 0.7543], ["Hf", 0.2432, 0.9236, 0.5699], ["Hf", 0.3585, 0.4317, 0.6155], ["O", 0.2577, 0.4951, 0.7618], ["O", 0.1198, 0.3786, 0.968], ["O", 0.748, 0.6079, 0.594], ["O", 0.871, 0.5867, 0.0023], ["Hf", 0.6653, 0.7989, 0.3736], ["Hf", 0.8227, 0.3751, 0.3968], ["O", 0.7549, 0.6683, 0.7967], ["Hf", 0.1655, 0.3608, 0.3989], ["Hf", 0.4099, 0.8558, 0.8609], ["N", 0.5698, 0.8172, 0.2145], ["N", 0.4721, 0.6962, 0.935], ["N", 0.9579, 0.9834, 0.4176], ["O", 0.9893, 0.4413, 0.1395], ["Zn", 0.9989, 0.0169, 0.0832], ["O", 0.5846, 0.6464, 0.4], ["Zn", 0.4835, 0.4451, 0.0814], ["O", 0.0648, 0.1651, 0.973], ["Hf", 0.0406, 0.5382, 0.9798], ["Hf", 0.7582, 0.7823, 0.6465], ["N", 0.6144, 0.3824, 0.3669], ["Zn", 0.8059, 0.0076, 0.4637], ["Zn", 0.6157, 0.2482, 0.2711], ["O", 0.5281, 0.9232, 0.7524], ["O", 0.2303, 0.1443, 0.8109], ["Hf", 0.6458, 0.6252, 0.941], ["O", 0.1006, 0.9786, 0.6524], ["Hf", 0.898, 0.7602, 0.9097], ["Hf", 0.5802, 0.3178, 0.7805], ["O", 0.0879, 0.2209, 0.4933], ["Hf", 0.1273, 0.1522, 0.6625], ["N", 0.0794, 0.6951, 0.9032], ["Hf", 0.7825, 0.1677, 0.6557], ["O", 0.5715, 0.2659, 0.9502], ["O", 0.8089, 0.8123, 0.2635], ["N", 0.6335, 0.1141, 0.1762], ["O", 0.6416, 0.9624, 0.4135], ["Hf", 0.0508, 0.2707, 0.1115], ["O", 0.3921, 0.0314, 0.2838], ["O", 0.1576, 0.2606, 0.2552], ["Zn", 0.459, 0.7211, 0.1272], ["O", 0.1929, 0.9906, 0.1146], ["O", 0.9096, 0.459, 0.5824], ["O", 0.3697, 0.5982, 0.5563], ["N", 0.4344, 0.5449, 0.2124], ["Zn", 0.0247, 0.5543, 0.2668], ["O", 0.7298, 0.7768, 0.9792], ["N", 0.6515, 0.5209, 0.0924], ["Hf", 0.2508, 0.0567, 0.9631], ["O", 0.4103, 0.9584, 0.5171], ["O", 0.5342, 0.1453, 0.4842], ["Hf", 0.9657, 0.2819, 0.8492], ["O", 0.1131, 0.3177, 0.7425], ["O", 0.8, 0.2266, 0.4939], ["O", 0.2043, 0.5256, 0.3382], ["Zn", 0.5845, 0.5585, 0.5388], ["O", 0.7931, 0.3236, 0.2279], ["Zn", 0.9375, 0.9811, 0.7055], ["Zn", 0.7061, 0.8259, 0.1245], ["O", 0.3706, 0.4397, 0.9575]]}, "run_times": ["r²SCAN and HSE06 on the channel's crystal in our DFT code (8 atoms): 26 s on 16 vCPUs (Intel Xeon).", "melt, quench and vibrations of the glass with PET-MAD, 6 runs (115 atoms): 2,425 to 2,630 s each on 4 vCPUs (AMD EPYC).", "r²SCAN relaxation of the glass in our DFT code, 6 runs (115 atoms): 299 to 652 s each on 16 vCPUs (AMD EPYC, Intel Xeon).", "levels of the glass in our DFT code, once with HSE06 and twice with dielectric-dependent PBE0, 6 runs (115 atoms): 598 to 2,088 s each on 16 vCPUs (AMD EPYC, Intel Xeon).", "melt and quench of the insulator on the channel with PET-MAD, 10 runs (229 atoms): 528 to 1,390 s each on 16 vCPUs (AMD EPYC, Intel Xeon).", "r²SCAN relaxation of the stack in our DFT code, 10 runs (229 atoms): 184 to 527 s each on 16 vCPUs (AMD EPYC, Intel Xeon)."]}